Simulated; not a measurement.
{"formula": "Hf2AgZn2", "space_group": "P4/mbm", "property": "relaxed structure and formation energy", "method": {"name": "r²SCAN", "program": "dft", "known_error": "On alloys and other crystals with few anions or none in our tests, it missed measured formation enthalpies by 0.05 eV per atom and volumes by 1.5% on average. Its competing phases and elements may have used any of our builds. Put on one zero, their energies agreed within 0.13 meV per atom in nine of ten, but about one magnetic run in fifty ended in another state."}, "notes": ["A learned potential took the relaxation's first steps, and DFT finished it. No distortion of lower symmetry was looked for, except any that an order of spins or orbitals brings, so the crystal may be unstable against one.", "The values with spin–orbit coupling rest on a further run, with no atom moved. All the others leave it out.", "The hull is built from a list of measured and predicted phases of these elements, in the same method. Most of those were relaxed by a learned potential and then loosely by DFT, which in a few left the potential's cell as it was.", "In our tests the cohesive energies of 22 transition metals missed by 0.4 eV per atom on average, and a compound carries its elements' errors in proportion.", "The states at the Fermi level are averaged over about 0.1 eV.", "The formation energy is relative to hcp Hf, fcc Ag and hcp Zn.", "Our list of phases has no other structure of this formula, so none was compared."], "structure": {"cell": {"a": 6.687, "c": 3.968}, "sites": [["Hf", "4g", 0.1686, 0.6686, 0], ["Ag", "2b", 0, 0, 0.5], ["Zn", "4h", 0.3694, 0.8694, 0.5]], "relaxed_in": "r²SCAN", "before_relaxation": {"source": "a calculated one from the Alexandria database", "space_group": "P4/mbm", "cell": {"a": 6.732, "c": 4.01}, "sites": [["Hf", "4g", 0.168, 0.668, 0], ["Ag", "2b", 0, 0, 0.5], ["Zn", "4h", 0.3688, 0.8688, 0.5]]}}, "values": {"formation_energy_eV_per_atom": -0.169, "energy_above_hull_meV_per_atom": 47, "cohesive_energy_eV_per_atom": 3.88, "band_gap_eV": 0.0, "states_at_fermi_level_per_eV_per_atom": 0.52, "unenhanced_sommerfeld_coefficient_mJ_per_K2_per_mol_of_atoms": 1.23, "density_g_per_cm3": 11.15, "volume_Å3_per_atom": 17.74, "magnetic_order": "none", "formation_energy_with_spin_orbit_eV_per_atom": -0.169, "band_gap_with_spin_orbit_eV": 0.0, "states_at_fermi_level_with_spin_orbit_per_eV_per_atom": 0.52, "dimensions_of_bonding": 3, "is_polar": false, "nearest_neighbours_Å": {"Zn–Zn": 2.47, "Ag–Zn": 2.62, "Hf–Zn": 2.75}, "neighbours": {"Hf": "6 Zn (2 at 2.75 and 4 at 2.83 Å), 4 Ag at 3.18 Å and 5 Hf (1 at 3.19 and 4 at 3.52 Å)", "Ag": "4 Zn at 2.62 Å and 8 Hf at 3.18 Å [cuboctahedron]", "Zn": "1 Zn at 2.47 Å, 2 Ag at 2.62 Å and 6 Hf (2 at 2.75 and 4 at 2.83 Å)"}, "shortest_distances_of_other_pairs_Å": {"Ag–Ag": 3.97}, "lowest_mixture_of_other_formulas": [{"formula": "HfZn2", "space_group": "Fd-3m", "share_of_atoms": 0.6, "formation_energy_eV_per_atom": -0.288, "structure_is_from": "the Materials Project"}, {"formula": "HfAg", "space_group": "P4/nmm", "share_of_atoms": 0.4, "formation_energy_eV_per_atom": -0.11, "structure_is_from": "the Materials Project"}], "energy_above_that_mixture_meV_per_atom": 47}, "notes_on_the_results": {"notes": ["No lower state came from starting with parallel or opposed spins."]}, "run_times": {"relaxation_and_ground_state": ["The learned potential PET-MAD, first guess at the structure, which DFT may not use (10 atoms): 18 s on 4 vCPUs (AMD EPYC).", "r²SCAN single point, 11 runs: from 9 s (10 atoms, 180 k-points, light settings) to 32 s (10 atoms, 180 k-points, spin-polarised, light settings) on 4 vCPUs (Intel Xeon), summing to 3.7 min.", "r²SCAN single point (20 atoms, 96 k-points, spin-polarised, light settings): 37 s on 16 vCPUs (Intel Xeon).", "r²SCAN relaxation (10 atoms, 216 k-points, 6 steps): 19 s on 4 vCPUs (Intel Xeon).", "r²SCAN single point with band energies (10 atoms, 250 k-points, bands at 138 k-points): 17 s on 16 vCPUs (Intel Xeon).", "r²SCAN single point with density of states (10 atoms, 108 k-points, 864-point k-mesh for the density of states): 29 s on 4 vCPUs (Intel Xeon).", "r²SCAN+SOC single point with density of states (10 atoms, 108 k-points, 864-point k-mesh for the density of states): 32 s on 16 vCPUs (Intel Xeon).", "Together these used 42 vCPU-minutes."]}}